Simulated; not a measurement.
{"series": "A molecule breaks one of a surface atom's bonds (the proton's relay: none; the surface: Si₀.₅Ge₀.₅(100)-(2×1), with one F on each dimer atom; the site: 6; the bond: to *GeF (a dimer bond); the atom's end groups: F; the atom's bonds to the solid: 3)", "what_changes": "the etchant", "about": "These values are gathered from the members' own records, and the series may have further members that aren't given here. A pair of members is compared in the methods that have both. The methods disagree on it if two put it in opposite orders, each by more than any stated margin, and it's otherwise too close to tell if one is within that margin. Signs are counted likewise. A percentage is null where the mean size is within the margin. Agreement between methods doesn't show that they're right.", "quantities": [{"quantity": "the reaction energy, in eV", "methods_and_checks": [{"for": ["F₂"], "about": "Plane-wave PAW DFT on slabs in VASP 6.6.1, with no zero-point terms. A learned potential proposed the structures, r²SCAN+rVV10 converged them, and any other method is a single point on those. Where 17 saddles from the same search were set against experiments, mostly for small molecules on silicon and metals, r²SCAN+rVV10's energy from the gas was off by 0.38 eV on average (70% of their mean size), and too low in 16. Against seven measured activation energies of eliminations from silanes, halodisilanes and germanes in the gas, r²SCAN+rVV10 with zero-point terms was off by 0.18 eV on average (8%), and missed our mark on the changes between like reactions (0.28 eV off, or about 100% of their mean size). On those molecules ωB97M-V (7%) and CCSD(T) (5%) met our marks. The highest step of one atom's removal didn't predict the measured activation energies of eight whole etches of Si and SiO₂, and missed our mark. Three of those, all by halogens or their atoms, had a stage for which no path to a stable product was found, and the other five were off by 0.8 eV on average (about 80%). These checks, and any counts of repeated searches, are from calculations in our DFT code, another code. The quickest 26 of 28 steps that were searched afresh in both codes had the same sort of outcome, though in one a search found only a part of the path. Their r²SCAN+rVV10 barriers and other energies differed by a mean 0.018 eV (under 2%), and by at most 0.05 eV but for two reaction energies (0.13 and 0.28 eV), whose searches probably found different products. The other 2 weren't compared. RPBE has no dispersion term, so can put a state that dispersion binds, as it does a large adsorbed molecule, far too high. The methods' agreement is therefore also counted without it."}, {"for": ["HF"], "about": "Plane-wave PAW DFT on slabs in VASP 6.6.1, with no zero-point terms. A learned potential proposed the structures, r²SCAN+rVV10 converged them, and any other method is a single point on those. Where 17 saddles from the same search were set against experiments, mostly for small molecules on silicon and metals, r²SCAN+rVV10's energy from the gas was off by 0.38 eV on average (70% of their mean size), and too low in 16. Against seven measured activation energies of eliminations from silanes, halodisilanes and germanes in the gas, r²SCAN+rVV10 with zero-point terms was off by 0.18 eV on average (8%), and missed our mark on the changes between like reactions (0.28 eV off, or about 100% of their mean size). On those molecules ωB97M-V (7%) and CCSD(T) (5%) met our marks. The highest step of one atom's removal didn't predict the measured activation energies of eight whole etches of Si and SiO₂, and missed our mark. Three of those, all by halogens or their atoms, had a stage for which no path to a stable product was found, and the other five were off by 0.8 eV on average (about 80%). These checks, and any counts of repeated searches, are from calculations in our DFT code, another code. The quickest 26 of 28 steps that were searched afresh in both codes had the same sort of outcome, though in one a search found only a part of the path. Their r²SCAN+rVV10 barriers and other energies differed by a mean 0.018 eV (under 2%), and by at most 0.05 eV but for two reaction energies (0.13 and 0.28 eV), whose searches probably found different products. The other 2 weren't compared. RPBE has no dispersion term, so can put a state that dispersion binds, as it does a large adsorbed molecule, far too high. The methods' agreement is therefore also counted without it. A value “on a cluster” is a hybrid's on the slab, corrected to the named method on a cluster that is cut from it, and so isn't independent of that hybrid's."}], "members": [{"member": "F₂", "note": "Its own record lists a doubt. A search for the etchant's first reaction there has a record of its own.", "r²SCAN+rVV10": -7.74, "HSE06-D3(BJ)": -7.46, "rev-vdW-DF2": -7.26, "RPBE": -6.58}, {"member": "HF", "note": "Its own record lists a doubt.", "r²SCAN+rVV10": -1.77, "HSE06-D3(BJ)": -1.51, "rev-vdW-DF2": -1.54, "RPBE": -0.97, "ωB97M-V on a cluster": -1.75}], "agreement": {"margin": 0.03, "all methods but RPBE and ωB97M-V on a cluster": {"on_each_member's_sign": {"agree": 2, "disagree": 0}, "on_each_pair's_order": {"agree": 1, "disagree": 0}}, "all methods": {"on_each_member's_sign": {"agree": 2, "disagree": 0}, "on_each_pair's_order": {"agree": 1, "disagree": 0}}, "HSE06-D3(BJ) against r²SCAN+rVV10": {"on_each_member's_sign": {"agree": 2, "disagree": 0}, "on_each_pair's_order": {"agree": 1, "disagree": 0}, "mean_difference": 0.27, "mean_absolute_difference_as_percent_of_the_mean_size": 5.7, "mean_absolute_difference_in_changes_between_members_as_percent_of_their_mean_size": 0.3}, "rev-vdW-DF2 against r²SCAN+rVV10": {"on_each_member's_sign": {"agree": 2, "disagree": 0}, "on_each_pair's_order": {"agree": 1, "disagree": 0}, "mean_difference": 0.355, "mean_absolute_difference_as_percent_of_the_mean_size": 7.5, "mean_absolute_difference_in_changes_between_members_as_percent_of_their_mean_size": 4.2}, "RPBE against r²SCAN+rVV10": {"on_each_member's_sign": {"agree": 2, "disagree": 0}, "on_each_pair's_order": {"agree": 1, "disagree": 0}, "mean_difference": 0.98, "mean_absolute_difference_as_percent_of_the_mean_size": 20.6, "mean_absolute_difference_in_changes_between_members_as_percent_of_their_mean_size": 6.0}}}]}